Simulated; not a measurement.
{"formula": "NiP2TeO8", "space_group": "P-1", "property": "Bader charges", "method": {"name": "r²SCAN+U (U = 2.4 eV on Ni), with Bader's analysis of the density", "program": "our DFT code", "known_error": "In our tests on over 100 crystals, our DFT code's and VASP's mean charges of an element differed by 0.01 e in the median, and by about 0.3 e at most, in perchlorates, where our DFT code's match a calculation with all the electrons."}, "notes": ["Sites are numbered by element in the order of the structure's list, and are given only where an element's atoms differ by 0.05 e or more.", "A Bader charge is not an oxidation state: in a salt it's usually smaller, and in an alloy it also counts how the atoms share the space.", "Our own script averages the atoms' charges, and gives any maximum of the density on a bond between two like atoms of a non-metal or metalloid to those atoms.", "The values leave out spin–orbit coupling.", "The remaining notes are on the crystal's structure and ground state.", "In our tests on oxides of divalent Mn or Ni, the gap in r²SCAN with a U was mostly too narrow, by up to 1.8 eV.", "r²SCAN+U can choose the wrong magnetic order, or give one to a crystal that really has none."], "caution": "The crystal's structure or ground state is in some doubt; see the notes after the results.", "values": {"mean_charges_e": {"Ni": 1.43, "P": 3.87, "Te": 2.57, "O": -1.47}, "charges_of_unlike_sites_e": {"O1": -1.5, "O2": -1.47, "O3": -1.49, "O4": -1.47, "O5": -1.43, "O6": -1.46, "O7": -1.39, "O8": -1.51}, "mean_basin_volumes_Å3": {"Ni": 11.3, "P": 2.9, "Te": 15.6, "O": 15.8}}, "structure": {"cell": {"a": 4.858, "b": 6.917, "c": 9.61, "alpha": 88.36, "beta": 84.18, "gamma": 87.67}, "sites": [["Ni", "2i", 0.0946, 0.1938, 0.2727], ["P", "2i", 0.1276, 0.7611, 0.4025], ["P", "2i", 0.3448, 0.7249, 0.9099], ["Te", "2i", 0.4041, 0.2754, 0.8026], ["O", "2i", 0.1425, 0.7654, 0.5569], ["O", "2i", 0.168, 0.2754, 0.6305], ["O", "2i", 0.185, 0.8904, 0.8455], ["O", "2i", 0.2612, 0.9359, 0.3193], ["O", "2i", 0.246, 0.5386, 0.8391], ["O", "2i", 0.2685, 0.6991, 0.0704], ["O", "2i", 0.3332, 0.5948, 0.3348], ["O", "2i", 0.3436, 0.2594, 0.1106]], "relaxed_in": "r²SCAN+U (U = 2.4 eV on Ni)", "starting_structure": "a calculated one from the Alexandria database"}, "ground_state": {"method": "r²SCAN+U", "program": "our DFT code", "energy_above_hull_meV_per_atom": 57, "magnetic_order": "antiferromagnetic", "kind_of_order_is_decided_in_this_method": false}, "notes_on_the_results": {"notes": ["The remaining notes are on the crystal's structure and ground state.", "The magnetic order is undecided, since the lowest states are too close to rank with confidence."]}, "run_times": {"this_property": ["Our DFT code, r²SCAN+U single point with Bader charges (24 atoms, 120 k-points, spin-polarised): 1.8 min on 16 vCPUs (AMD EPYC)."]}}